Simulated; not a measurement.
{"formula": "ZnAlAsSe", "space_group": "R3m", "property": "point defect", "of": {"defect": "Li on Zn's site"}, "method": {"name": "DD-RSH-CAM supercell at one k-point, with the atoms held where r²SCAN left them after a search in PBEsol, and corrected for its size", "program": "VASP 6.6.1, with our DFT code for the band gap and the permittivities, and pydefect 0.10.1 for the correction", "known_error": "Four deep acceptors' levels were 0.4 to 1.2 eV deeper than measured."}, "notes": ["Charges from +1 to −1 were calculated, in a supercell of 48 atoms whose images lie 10.6 Å apart. There, at one mean-value k-point, away from Γ, VASP relaxed six defect structures with PBEsol, and then, with r²SCAN, the best at each charge that the defect held. A relaxation stops, often at its first step in the second functional, once it is predicted to gain under 4 meV more in the first or 8 meV in the second, and that gain is counted. One that runs out of steps may have up to 50 meV left. The size correction (after Kumagai and Oba) uses a static permittivity of 10.0.", "The remaining notes are on the crystal's structure and ground state.", "The gap in r²SCAN is typically 20 to 30% too narrow, by our tests."], "caution": "Some of these results are doubtful; see the notes after them.", "structure": {"cell": {"a": 4.011, "c": 19.629}, "sites": [["Zn", "3a", 0, 0, 0], ["Al", "3a", 0, 0, 0.496], ["As", "3a", 0, 0, 0.1234], ["Se", "3a", 0, 0, 0.6205]], "relaxed_in": "r²SCAN", "starting_structure": "a calculated one, made by putting other elements into a structure from the Materials Project or the Crystallography Open Database and relaxing it with the learned potential PET-OMat"}, "values": {"stable_charges": null, "transition_levels": null}, "ground_state": {"method": "r²SCAN", "program": "our DFT code", "energy_above_hull_meV_per_atom": 1, "magnetic_order": "none"}, "notes_on_the_results": {"notes": ["VASP then ran DD-RSH-CAM on two of the defect's structures and on the perfect cell, with the atoms held. Those are the states that were stable in r²SCAN or might become so, and the hybrid hasn't tested any other charge. The valence-band top is the perfect cell's highest level, moved by r²SCAN's step from its k-point to the true top, and the gap of 2.8 eV is DD-RSH-CAM's by our DFT code. DD-RSH-CAM's share of exact exchange falls from 100% at short range to 14% at long range, which is the inverse of the crystal's electronic permittivity, and is half way between at 0.4 Å.", "Its levels in DD-RSH-CAM aren't settled, since at a charge of 0 a carrier has a wide orbital, which in so small a cell gains up to 0.2 eV too much by exchange with itself.", "Counting from the valence-band top, the study from r²SCAN's energies, in HSE06's gap of 2.4 eV, has (0/−1) at 0.51 eV. That puts (0/−1) 1.90 eV below HSE06's conduction-band bottom. That study's energy at a charge of 0 isn't plain r²SCAN's, whose self-interaction tends to spread a carrier. The trapped hole's energy is taken from its orbital, as calculated in the same structure without that carrier.", "These further numbers aren't settled. By DD-RSH-CAM's own states, at 0 and −1, (0/−1) lies 0.47 eV above the valence-band top. The energy of so spread a hole depends on the cell. At its one k-point, the perfect crystal's highest filled level lies 0.16 eV below the valence-band top, and the hole gains up to 0.24 eV by exchange with itself."]}, "run_times": {"this_property": ["Our DFT code, r²SCAN DFPT permittivity and Born charges with their ground state (4 atoms, 196 k-points, further k-points of its own for the field's response): 26 s on 4 vCPUs (Intel Xeon 6975P-C).", "Our DFT code, RPA@r²SCAN dielectric matrix at one q-point with its ground state (4 atoms, 4 k-points, 818 empty bands, 150 eV screening cutoff): 7 s on 4 vCPUs (AMD EPYC).", "Our DFT code, DD-RSH-CAM single point (4 atoms, 108 k-points): 12 s on 16 vCPUs (AMD EPYC).", "Our DFT code, r²SCAN single point (4 atoms, 108 k-points): 3 s on 4 vCPUs (AMD EPYC 9R45).", "Our DFT code, HSE06 single point (4 atoms, 108 k-points): 9 s on 16 vCPUs (AMD EPYC).", "Our DFT code, r²SCAN single point with band energies (4 atoms, 196 k-points, bands at 4 k-points): 8 s on 4 vCPUs (AMD EPYC).", "Our DFT code, r²SCAN DFPT Γ-point phonons, permittivity and Born charges with their ground state (4 atoms, 196 k-points, further k-points of its own for the field's response): 57 s on 4 vCPUs (Intel Xeon 6975P-C).", "pydefect, finite-size charge corrections, 9 runs: 2 to 3 s each on 4 vCPUs (AMD EPYC), summing to 20 s.", "Its runs, timed or not, include those on the perfect crystal, and the semilocal search for the defect's structures."]}}